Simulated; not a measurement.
{"formula": "LaTi2Al20", "space_group": "Fd-3m", "property": "sound speeds, the Debye temperature, and rough estimates of the thermal conductivity", "method": {"name": "Christoffel's equation for sound, starting from the crystal as relaxed in RPBE", "program": "dft", "run_in": "RPBE", "by_quantity": ["Debye temperature, longitudinal speed of sound, transverse speed of sound: RPBE, from the elastic constants"], "in_general": "The elastic constants, from strained cells in the ground state's own method, give the speeds and the Debye temperature. Cahill's model gives the conductivity of a glass, and Slack's formula a rough one for the crystal, with no scattering calculated and the anharmonicity guessed from Poisson's ratio. In our test on 51 measured crystals, with r²SCAN's elastic constants, Slack's was typically off by a factor of 2.6, either way. The ground state's own program gives the stresses. Our own scripts fit the elastic constants to them, and apply the published formulas."}, "structure": {"origin_choice": 2, "cell": {"a": 14.854}, "sites": [["La", "8a", 0.125, 0.125, 0.125], ["Ti", "16d", 0.5, 0.5, 0.5], ["Al", "16c", 0, 0, 0], ["Al", "48f", 0.4871, 0.125, 0.125], ["Al", "96g", 0.0591, 0.0591, 0.3258]], "relaxed_in": "RPBE", "starting_structure": "a measured one from the Crystallography Open Database"}, "values": {"longitudinal_sound_speed_of_a_polycrystal_in_km/s": 7.11, "shear_sound_speed_of_a_polycrystal_in_km/s": 4.31, "Debye_mean_of_the_sound_speeds_in_km/s": 4.76, "highest_sound_speed_in_any_direction_in_km/s": 7.28, "lowest_sound_speed_in_any_direction_in_km/s": 4.02, "acoustic_impedance_of_a_polycrystal_in_MRayl": 22.3, "Debye_temperature_from_the_elastic_constants_in_K": 542, "least_lattice_thermal_conductivity_at_300_K_by_Cahill's_model_in_W/(m_K)": 1.07, "lattice_thermal_conductivity_at_300_K_by_Slack's_formula_in_W/(m_K)": null}, "notes_on_the_results": {"notes": ["Sound, from the elastic constants by the DFT code's RPBE: in a polycrystal 7.11 km/s lengthwise and 4.31 in shear, from a bulk modulus of 80.9 GPa, a shear modulus of 58.3 GPa and a density of 3.14 g/cm³. Its acoustic impedance is 22.3 MRayl.", "The three waves' speeds in km/s are 6.88, 4.52 and 4.52 along a. Over all directions they range from 4.02 to 7.28.", "Debye temperature: 542 K, from a mean speed of 4.76 km/s, which is over the single crystal's directions and weights the slowest waves most.", "Cahill's model gives 1.07 W/(m K) at 300 K for the conductivity that its lattice would have as a glass, which is roughly the least that it could have.", "In RPBE it is a metal, whose electrons carry and scatter heat, so Slack's estimate is left out."]}, "run_times": {"this_calculation": ["RPBE relaxation in a fixed cell for the elastic constants, 2 runs (46 atoms, 7×7×7 k-mesh): 2.1 min (4 steps) and 3.4 min (5 steps) on 16 vCPUs (Intel Xeon)."]}}